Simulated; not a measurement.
{"formula": "Cu2NiF5", "space_group": "Cmcm", "property": "surface energy and work function", "of": {"face": "(0 0 1)", "termination": "Cu, with F at 0.20 Å beneath it as cut"}, "method": {"name": "r²SCAN on a slab", "program": "dft", "known_error": "In our r²SCAN tests on four faces of Fe and Ni, work functions were 0.25 to 1.0 eV too low, and Fe's mean surface energy matched measurement; other magnets' are untested."}, "notes": ["The slab was started in the crystal's magnetic order, and no other was tried at the face.", "The surface stress is rough: in our test on one face of a metal, it went from 0.8 to 1.9 N/m with the mesh and the thickness.", "The moments are sizes, for each element's outermost atoms, however deep those lie. Each is within a sphere whose radius is about 0.4 of its atom's shortest bond, so a change in that bond at the face changes the value by that alone.", "The cut breaks 9.8 Cu–F (1.99 Å) bonds per nm², besides 9.8 Cu–F (2.73 Å) contacts, for the two new faces together.", "The slab's atoms weren't shaken in DFT, so any distortion that orders the orbitals at the face may have been missed. In our tests with a U on six faces whose ions have a choice of orbitals, shaking lowered two surface energies, by 12 and 23%.", "The slab is bare and stoichiometric. A learned potential (PET-OMat) chose its cut and starting positions, from which r²SCAN relaxed it. A reconstruction may have been missed, and no other thickness was tried.", "The remaining notes are on the crystal's structure and ground state.", "Without a U, r²SCAN can turn an insulating oxide or halide with moments into a metal.", "r²SCAN can give a metal moments that are too large, or that the real one lacks, and can choose the wrong order."], "caution": "Some of these results are doubtful; see the notes after them.", "values": {"surface_energy_J_per_m2": 0.3, "work_function_eV": 5.66, "tensile_surface_stress_averaged_over_directions_N_per_m": 0.4, "outer_atoms_move_out_from_slab_middle_A": {"Cu": -0.68}, "moment_within_spheres_of_topmost_atoms_μB": {"Cu": 0.44, "Ni": 1.69}, "their_moment_within_spheres_in_the_crystal_μB": {"Cu": 0.43, "Ni": 1.69}}, "structure": {"cell": {"a": 3.984, "b": 10.268, "c": 9.987}, "sites": [["Cu", "8f", 0, 0.1353, 0.0776], ["Ni", "4c", 0, 0.7951, 0.25], ["F", "4c", 0, 0.2517, 0.25], ["F", "8f", 0, 0.0734, 0.6107], ["F", "8f", 0, 0.3384, 0.5982]], "relaxed_in": "r²SCAN", "starting_structure": "a calculated one from the Alexandria database", "slab": {"atoms": 32, "thickness_A": 20.0, "surface_cell": {"a": 3.98, "b": 5.51, "gamma": 68.8}}}, "ground_state": {"method": "r²SCAN", "program": "dft", "energy_above_hull_meV_per_atom": 122, "magnetic_order": "antiferromagnetic", "kind_of_order_is_decided_in_this_method": false}, "notes_on_the_results": {"notes": ["Relaxing moves Cu atoms by up to 1.0 Å, so the values are of a face that has rearranged, and may no longer end as it was cut.", "The atoms of so soft a crystal can stay where the learned potential left them, with forces under the limit, so the outer atoms' moves are unsure.", "In r²SCAN+U (U = 2.4 eV on Ni) the crystal is a metal. Here it's relaxed and cut without the U, which our slabs keep only for closed shells, or for magnets with a clear gap. The slab's d or f electrons may still have settled in other orbitals than the crystal's, which isn't checked directly.", "The remaining notes are on the crystal's structure and ground state.", "The magnetic order is undecided, since the lowest states are too close to rank with confidence."]}, "run_times": {"this_property": ["The learned potential PET-OMat, first guess at the structure, which DFT may not use (16 atoms): 8 s on 4 vCPUs (AMD EPYC).", "The learned potential PET-OMat, screening and relaxations of candidate slabs, 3 runs (at most 96 atoms): from 62 s (1 face) to 13 min (14 faces) on 16 vCPUs (AMD EPYC), summing to 15 min.", "r²SCAN relaxation in a fixed cell, 3 runs (spin-polarised, cell with vacuum): from 87 s (32 atoms, 40 k-points, 4 steps) to 5.0 min (96 atoms, 16 k-points, 4 steps) on 16 vCPUs (AMD EPYC), summing to 8.9 min.", "r²SCAN single point, 6 runs (spin-polarised): from 90 s (32 atoms, 84 k-points, cell with vacuum) to 7.1 min (96 atoms, 36 k-points, cell with vacuum) on 16 vCPUs, summing to 23 min.", "Together these used 12 vCPU-hours.", "These runs were for 3 cuts of its faces together."]}}